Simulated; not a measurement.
{"formula": "YZn10Ga2", "space_group": "Fmmm", "property": "plasma frequency and Fermi velocity", "method": {"name": "r²SCAN", "program": "The DFT code and BoltzTraP2 26.3.1", "known_error": "In our tests on 28 metals, its plasma frequencies missed the measured ones by 13% in the median and were mostly too high, most of all in the magnets Fe and FeSn, at 1.7 and 2.6 times the measured."}, "notes": ["BoltzTraP2 interpolated the bands from 3541 irreducible k-points. The sums over the Fermi surface are at 300 K, without spin–orbit coupling. The plasma frequency is Drude's, unscreened. All electrons are taken to have one mean free path λ, which isn't calculated. Correlations that make electrons heavier are left out."], "structure": {"cell": {"a": 5.307, "b": 12.287, "c": 12.411}, "sites": [["Y", "4a", 0, 0, 0], ["Zn", "8d", 0.25, 0, 0.25], ["Zn", "16m", 0, 0.1073, 0.3899], ["Zn", "16m", 0, 0.176, 0.1804], ["Ga", "8e", 0.25, 0.25, 0]], "relaxed_in": "r²SCAN", "starting_structure": "a calculated one from the Alexandria database"}, "values": {"plasma_frequency_eV": 5.47, "rms_fermi_velocity_1e5_m_per_s": 8.34, "resistivity_times_mean_free_path_1e-16_ohm_m2": 14.9, "lowest_plasma_frequency_eV": 4.88, "highest_plasma_frequency_eV": 6.44, "resistivity_times_mean_free_path_along_best_axis_1e-16_ohm_m2": 11.7, "resistivity_times_mean_free_path_along_worst_axis_1e-16_ohm_m2": 17.6}, "ground_state": {"method": "r²SCAN", "program": "dft", "energy_above_hull_meV_per_atom": 50, "magnetic_order": "none"}, "notes_on_the_results": {"notes": ["The plasma frequency is 6.44 eV along a, 4.94 along b and 4.88 along c, with a root mean square of 5.47. On their own k-mesh, these sums have 0.26 states per eV and atom at the Fermi level.", "The resistivity times λ is 11.7 × 10⁻¹⁶ Ω m² along a, 17.2 along c and 17.6 along b, with a harmonic mean of 14.9."]}, "run_times": {"this_property": ["r²SCAN single point with band energies, 10 runs (13 atoms, 256 k-points): from 10 s (bands at 71 k-points) to 56 s (bands at 1,770 k-points) on 16 vCPUs (AMD EPYC), summing to 4.8 min.", "BoltzTraP2, band interpolation and Boltzmann transport, 4 runs (13 atoms, 5 bands): from 6 s (71 irreducible k-points) to 15 s (1,323 irreducible k-points) on 4 vCPUs (AMD EPYC), summing to 37 s.", "BoltzTraP2, band interpolation and Boltzmann transport (13 atoms, 5 bands, 3,541 irreducible k-points): 44 s on 32 vCPUs (AMD EPYC).", "Together these used 1.7 vCPU-hours."]}}